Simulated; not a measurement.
{"what": "Modifying a surface, as before an etch: added N, on bare Nb(110)", "coverage": "18 N atoms in the cell, which is 19.6 per nm², or 3/2 for each (1×1) cell of the unreconstructed face", "series": "The coverage changes, through 1, 3, 4, 6, 9, 12 and 18 in the cell.", "method": "Plane-wave PAW DFT in our DFT code, with a smooth cutoff centred on 570 eV, a shifted 3×4 mesh, a dipole correction, and Gaussian smearing of 0.2 eV, extrapolated to zero. Slabs and gases were relaxed in r²SCAN+rVV10. RPBE and rev-vdW-DF2 are single points on the r²SCAN+rVV10 structures and lattice, and of those only rev-vdW-DF2 has dispersion. The cell keeps the untreated lattice, so a modified layer can be strained. Energies have no zero-point, thermal or spin–orbit terms, and none is a barrier. Each slab's energy had a search for lower electronic states, spin-polarised ones included. Each gas is the lowest of a few shapes, in each functional's own lowest spin, which needn't be the measured ground state.", "starting_surface": "Nb₆₀, over 92.1 Å². The slab was cut from the bulk crystal, with 5 atomic layers. The lowest 2 are held at the bulk's places.", "search": "Basin hopping with short anneals, on the learned potentials PET-MAD-XS and PET-MAD-S (1.6), which have no spin, tried 25,917 structures, with the added atoms on the surface, in its bonds and beneath it. From the lowest, 200 more were tried on another learned potential. The lowest structures with other added elements were also tried here, first on a learned potential. The surface's own atoms could move, but none was added or lost. A structure didn't count if a molecule had come off, if two like added atoms had bonded, if one lay among the held atoms, or if it stood over 6 Å above the starting top. DFT calculated 18 of them and relaxed 7, with PET-MAD-S choosing the optimiser's steps. DFT ranked them without spin, apart from the few that had a search for lower states, and then tried 2 of the others again with spin. The lowest in this cell needn't be the real surface's form, nor one that it can reach.", "known_errors": "This kind's check against measurements passed for structures, and missed for energies and levels. In r²SCAN+rVV10, 25 bond lengths of adatoms on metals, Si and Ge were off by a mean 1.3% (0.03 Å), and the commonest site was right in all 30 layers, though for I on Ni(100) the lowest structure was a rebuilt one, and not the measured overlayer. It overbound H, O, Cl and I on metals by a mean 12% of the bond to the free atom (0.41 eV in 14 cases, against a mark of 8%), and by 28% in the four with a halogen. On those 14, rev-vdW-DF2 erred by 12% and RPBE by 5%. They take the lowest calculated coverage, which can be below the measured one. In r²SCAN+rVV10, eight changes of a work function, ionisation energy or electron affinity were off by a mean 38% (0.51 eV, against a mark of 25%), and 11 of 12 measured signs were right. The largest error was 87% (2.6 eV), for O on diamond, where the search found a rebuilt layer that the real surface needn't have. Against nine measured enthalpies of reactions among main-group gases, the bare electronic energies were off by a mean 2% (0.16 eV) in r²SCAN+rVV10, 8% in RPBE, 5% in rev-vdW-DF2 and 2% in HSE06. Against four of tungsten's fluorides, which also lack spin–orbit coupling, r²SCAN+rVV10 overbound by a mean 7% (0.9 eV). Removal energies haven't been checked against measurements, and aren't etch rates. They can jump by several eV between coverages, with how well the hole heals. Of about 1,600 whose remaining atoms another calculation also reached, a fifth were over 10% lower with the rest in its lowest known form. RPBE's removal energies can be far below the others'. In one test each on Si, TiN and HfO₂, relaxing the slabs in RPBE at its own volume raised them by 1, 5 and 19% (up to 0.65 eV), which closed under a fifth of that difference. A second search, twice as hard and from another seed, ended over 0.05 eV a cell above or below the first in 3 of 78 plain overlayers, and in 33 of 76 rebuilt layers. Those 33 differed by a median 3% of the mean reaction energy (0.04 eV), and four by over 10%. On the same structures and one k-point, VASP differed from our DFT code by a mean 0.7% in both 173 reaction energies (0.01 eV) and 100 removal energies (0.03 eV). Lower structures can still have been missed. A rebuilt layer's shift of levels depends on the structure that its search ended in, which all the methods share. In 76 such layers a second search moved it by a mean 22% (0.24 eV) in r²SCAN+rVV10, and by up to 2 eV, with a change of sign. It moved 78 plain overlayers' shifts by a mean 4%, and seven of those by 0.05 to 0.5 eV.", "lowest_structure_in_r²SCAN+rVV10": "Back bonds broken in the cell: 0. Added atoms that lie beneath a neighbour: 12. Atoms other than H, N, O, S and halogens that lie over 1.2 Å from the starting places that they best match: 2 Nb (up to 1.3 Å).", "reaction_energies_eV (negative is downhill)": [{"reaction": "1/2 N₂(g) → N(surface)", "mean_from_the_starting_surface": {"r²SCAN+rVV10": -2.69, "RPBE": -1.94, "rev-vdW-DF2": -2.49}, "methods_on_its_sign": "they agree", "mean_from_12_to_18_in_the_cell": {"r²SCAN+rVV10": -2.32, "RPBE": -1.69, "rev-vdW-DF2": -2.22}}, {"reaction": "N(g) → N(surface)", "mean_from_the_starting_surface": {"r²SCAN+rVV10": -7.49, "RPBE": -7.0, "rev-vdW-DF2": -7.64}, "methods_on_its_sign": "they agree"}, {"reaction": "NH₃(g) → N(surface) + 3/2 H₂(g)", "mean_from_the_starting_surface": {"r²SCAN+rVV10": -1.7, "RPBE": -1.13, "rev-vdW-DF2": -1.65}, "methods_on_its_sign": "they agree"}], "taking_off_an_atom": {"about": "The energy to take one atom of the surface into the gas, alone or with ligands from within 5 Å. PET-MAD-S ranked up to 12 unlike atoms that have enough within that reach, mostly with only their own and the nearest others, and DFT relaxed what the easiest of those left behind. That had no further search, so each value is an upper bound on its reaction's energy in this cell. A lone atom was taken from a modified site. Bonds and moves are net changes, since a like atom can drop into the hole. Only these products were tried.", "from_this_surface": [{"leaves_as": "Nb(g)", "its_unpaired_electrons_in_r²SCAN+rVV10": 5, "energy_eV": {"r²SCAN+rVV10": 7.6, "RPBE": 7.11, "rev-vdW-DF2": 8.26}, "methods_on_the_sign": "they agree", "bonds_cut": {"Nb–Nb": 8, "Nb–N": 3}, "net_bonds_gained_by_the_rest": {"Nb–N": 1}, "atoms_tried": 4, "largest_move_of_the_rest_Å": 1.72}], "from_the_starting_surface": [{"leaves_as": "Nb(g)", "its_unpaired_electrons_in_r²SCAN+rVV10": 5, "energy_eV": {"r²SCAN+rVV10": 8.08, "RPBE": 7.62, "rev-vdW-DF2": 8.63}, "methods_on_the_sign": "they agree", "bonds_cut": {"Nb–Nb": 6}, "atoms_tried": 2, "largest_move_of_the_rest_Å": 0.13}]}, "the_modified_layer": {"about": "All in r²SCAN+rVV10, as means over each group. For the surface's own atoms, two numbers are the values before and after the modification. Bonds are judged by distance. A back bond joins two of the starting surface's atoms, other than H and terminal groups, and counts as broken once it's 25% longer or another atom has gone into it. ICOHP (more negative for a stronger covalent bond, and not a bond energy) and the bond order ICOBI come from our DFT code's own, still provisional projection, and compare only between bonds of the same elements. Bader's charges are left out where their basins are in doubt. Löwdin's depend on the projection, and show only trends.", "added_atoms": [{"atoms": "12 N, bonded to 6 Nb, with at least one of those over 0.6 Å above it", "height_over_those_Å": 0.06, "Bader_charge_e": -1.77, "Löwdin_charge_e": -0.68, "N–Nb": {"length_Å": 2.172, "range_Å": [2.01, 2.28], "ICOHP_eV": -3.45, "ICOBI": 0.47}}, {"atoms": "6 N, bonded to 3 Nb", "height_over_those_Å": 0.97, "Bader_charge_e": -1.49, "Löwdin_charge_e": -0.73, "N–Nb": {"length_Å": 2.03, "range_Å": [1.98, 2.12], "ICOHP_eV": -5.55, "ICOBI": 0.87}}], "lowest_and_highest_added_atom_over_the_starting_top_Å": [-3.22, 1.92], "mean_distance_to_the_nearest_like_added_atom_Å": {"N": 3.12}, "the_surface's_atoms": [{"atoms": "6 Nb, bonded to 1 N of the added atoms", "rise_Å": -0.09, "Bader_charge_e": [0.02, 0.26], "change_of_Löwdin_charge_e": 0.15, "back_bonds_an_atom": {"before": 8.0, "kept": 8.0}, "kept_back_bonds": {"to": "Nb", "length_Å": [2.852, 2.877], "ICOHP_eV": [-1.84, -1.67], "ICOBI": [0.446, 0.401]}}, {"atoms": "6 Nb, bonded to 2 N of the added atoms", "rise_Å": 0.17, "Bader_charge_e": [0.02, 0.6], "change_of_Löwdin_charge_e": 0.24, "back_bonds_an_atom": {"before": 8.0, "kept": 8.0, "new": {"Nb": 1.0}}, "kept_back_bonds": {"to": "Nb", "length_Å": [2.852, 2.991], "ICOHP_eV": [-1.84, -1.42], "ICOBI": [0.446, 0.352]}}, {"atoms": "24 Nb, bonded to 3 N of the added atoms", "rise_Å": 0.56, "Bader_charge_e": [0.0, 1.03], "change_of_Löwdin_charge_e": 0.46, "back_bonds_an_atom": {"before": 7.0, "kept": 7.0, "new": {"Nb": 1.2}}, "kept_back_bonds": {"to": "Nb", "length_Å": [2.832, 3.025], "ICOHP_eV": [-1.99, -1.15], "ICOBI": [0.528, 0.29]}}], "broken_back_bonds_in_the_cell": 0}, "levels_eV": {"work_function_before_and_after": {"r²SCAN+rVV10": [4.69, 4.72], "RPBE": [4.38, 4.48], "rev-vdW-DF2": [4.72, 4.89]}, "its_change": {"r²SCAN+rVV10": 0.03, "RPBE": 0.09, "rev-vdW-DF2": 0.17}}, "other_structures": {"others_that_r²SCAN+rVV10_relaxed_to_within_0.01_to_0.2_eV_a_cell": 4}, "structure": {"about": "Relaxed in r²SCAN+rVV10, in Cartesian Å, and without its 24 deepest atoms.", "cell": [[10.925, 0.0, 0.0], [-3.973, 8.427, 0.0], [0.0, 0.0, 29.0]], "added": ["N -1.96 8.12 13.14", "N 0.03 3.91 13.14", "N 7.89 2.47 13.14", "N 5.91 6.68 13.14", "N 1.80 7.77 13.02", "N 3.79 3.55 13.02", "N 7.33 7.63 10.73", "N 9.32 3.41 10.73", "N 4.37 6.17 10.71", "N 6.36 1.96 10.71", "N 3.38 0.56 10.71", "N 1.40 4.77 10.71", "N 0.89 1.99 8.02", "N -1.10 6.20 8.02", "N 8.83 0.58 8.02", "N 6.84 4.79 8.02", "N 3.87 3.37 8.00", "N 1.89 7.58 8.00"], "others": ["Nb 9.77 2.46 12.44", "Nb 7.78 6.67 12.44", "Nb 1.85 3.68 12.39", "Nb -0.14 7.89 12.39", "Nb 4.92 5.13 12.39", "Nb 6.91 0.92 12.39", "Nb 4.39 2.28 11.62", "Nb 2.40 6.49 11.62", "Nb 1.39 0.97 11.56", "Nb -0.59 5.18 11.56", "Nb 5.32 7.97 11.56", "Nb 7.31 3.76 11.56", "Nb 0.36 3.14 9.61", "Nb -1.63 7.35 9.61", "Nb 8.28 1.72 9.61", "Nb 6.29 5.94 9.61", "Nb 3.33 4.52 9.57", "Nb 5.32 0.31 9.57", "Nb 10.77 0.32 9.04", "Nb 8.79 4.54 9.04", "Nb 5.81 3.12 9.04", "Nb 3.83 7.33 9.04", "Nb 2.84 1.71 9.04", "Nb 0.85 5.93 9.04", "Nb 9.92 2.14 6.83", "Nb 7.93 6.35 6.83", "Nb 1.97 3.53 6.82", "Nb -0.02 7.75 6.82", "Nb 6.95 0.73 6.82", "Nb 4.96 4.94 6.82", "Nb 5.48 7.68 6.56", "Nb 7.47 3.47 6.56", "Nb 1.51 0.66 6.56", "Nb -0.48 4.87 6.56", "Nb 2.51 6.27 6.55", "Nb 4.49 2.05 6.55"]}, "run_times": ["r²SCAN+rVV10 relaxation of the starting surface in our DFT code, with other functionals' single points (60 atoms): 4,044 s on 16 vCPUs (Intel Xeon).", "r²SCAN+rVV10 relaxations of a gas in our DFT code, with other functionals' single points, 5 runs (1 to 4 atoms): 29 to 966 s each on 8 vCPUs (AMD EPYC, Intel Xeon).", "relaxations with the treatment undone, on the learned potential PET-MAD-S (1.6): 15 s on 32 vCPUs (Intel Xeon 6975P-C).", "r²SCAN+rVV10 relaxations of the surfaces that products leave behind, in our DFT code, with other functionals' single points, 2 runs (59 to 77 atoms): 915 to 1,205 s each on 32 vCPUs (AMD EPYC).", "basin hopping on the learned potentials PET-MAD-XS and PET-MAD-S (1.6), 2 runs (78 atoms): 1,472 to 1,566 s each on 16 vCPUs (Intel Xeon).", "random changes to structures, with no calculation: 6 s on 4 vCPUs (Intel Xeon).", "relaxations with a learned potential, and not DFT, 2 runs (78 atoms): 1 to 20 s each on one shared H100.", "r²SCAN+rVV10 relaxations of a coverage's candidates in our DFT code, with other functionals' single points, 2 runs (78 atoms): 1,496 to 3,130 s each on 32 vCPUs (AMD EPYC)."]}